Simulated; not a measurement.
{"formula": "KCO2N5", "space_group": "P2_1/c", "property": "refractive index and optical absorption", "method": {"name": "r²SCAN by independent particles, moved to HSE06's gap, without excitons, local fields, phonons or spin–orbit coupling", "program": "dft", "known_error": "In our tests on 54 crystals with direct gaps over 1.2 eV, it missed the refractive index measured below the gap by 3% on average, while Abbe numbers were about a quarter too high, and absorption near the edge was often only half the measured."}, "notes": ["Local fields, which are strong in a molecule or a molecular ion, would lower the index most along its bonds, and can halve the birefringence, though they hardly changed a carbonate's.", "Coordinates of k are in the reciprocal axes of the conventional cell.", "The remaining notes are on the crystal's structure and ground state.", "The gap in r²SCAN is typically 20 to 30% too narrow, by our tests."], "values": {"refractive_index_at_long_wavelengths": 1.69, "electronic_permittivity": 2.87, "refractive_index_at_589_nm": 1.74, "refractive_index_at_589_nm_by_polarisation": {"at 46° from c": 1.42, "along b": 1.85, "at 39° from a": 1.91}, "birefringence_at_long_wavelengths": 0.436, "birefringence_at_589_nm": 0.494, "abbe_number": 21, "onset_of_direct_absorption_at_1_per_μm_eV": 4.24, "onset_above_band_gap_eV": 0.04, "onset_of_direct_absorption_at_10_per_μm_eV": 4.35, "direct_absorption_at_589_nm_per_μm": 0, "efficiency_of_an_ideal_solar_cell_0.5_μm_thick_by_direct_absorption_percent": 0.0}, "structure": {"cell": {"a": 4.799, "b": 13.284, "c": 7.979, "beta": 96.53}, "sites": [["K", "4e", 0.159, 0.1351, 0.258], ["C", "4e", 0.4502, 0.6208, 0.7862], ["O", "4e", 0.2216, 0.1338, 0.8972], ["O", "4e", 0.3549, 0.5155, 0.3287], ["N", "4e", 0.1412, 0.6355, 0.948], ["N", "4e", 0.237, 0.7272, 0.9149], ["N", "4e", 0.2749, 0.5668, 0.8679], ["N", "4e", 0.3633, 0.0771, 0.8201], ["N", "4e", 0.4332, 0.7194, 0.8122]], "relaxed_in": "r²SCAN", "starting_structure": "a measured one from the Crystallography Open Database"}, "ground_state": {"method": "r²SCAN", "program": "dft", "energy_above_hull_meV_per_atom": 636, "magnetic_order": "none"}, "notes_on_the_results": {"notes": ["Every transition is moved up by 1.14 eV, which makes the least direct gap 4.24 eV, as in HSE06. The band gap in HSE06 is 4.21 eV, and without phonons nothing is absorbed between the two.", "The transition across r²SCAN's least direct gap, at a point near k = (0.43, 0, −0.5), is weak: its Kane energy 2|p|²/m is 0.13 eV, as a mean over polarisations. That is summed over the 2 transitions within about 0.03 eV of the lowest. The first transition at that point whose mean Kane energy is 1 eV or more lies 0.47 eV higher.", "The polarisations' onsets lie close together: their spread, from where one reaches 1 per μm to where all do, is 0.05 eV.", "Up to 11 eV, the mean ε₂, smoothed, has 5 peaks, of which the lowest in energy and the most prominent are 4.2 at 4.9 eV, 4.4 at 6.0 eV, 2.3 at 8.1 eV and 2.3 at 9.8 eV.", "The onsets share the error of HSE06's gap. In our tests on crystals other than halides to which it gave 4 to 6 eV, HSE06 missed 14 measured band gaps by 0.4 eV on average, nearly always too narrow, and 28 edges of absorption by as much, either way."]}, "run_times": {"this_property": ["HSE06 single point with band energies (36 atoms, 12 k-points, bands at 8 k-points): 54 s on 16 vCPUs (AMD EPYC).", "r²SCAN single point with independent-particle optics, 2 runs (36 atoms, 40 k-points): 16 s (1 k-point for the optics, 57 empty bands) and 3.9 min (108 empty bands) on 16 vCPUs (AMD EPYC).", "Together these used 81 vCPU-minutes."]}}